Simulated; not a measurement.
{"formula": "Sc2CoAg", "space_group": "P4/mmm", "property": "electric field gradients and quadrupole couplings", "method": {"name": "r²SCAN", "program": "dft", "known_error": "In our tests on 74 crystals, none a known magnet or with a U, 83 quadrupole couplings lay typically 10% from the measured ones, but small ones can be far off, and in four salts with nearly degenerate d orbitals Fe's Mössbauer splittings were mostly 1.6 to 3 times too large."}, "notes": ["The gradients are for atoms at rest. Vzz is the tensor's principal value of largest size. A coupling is the size of eQVzz/h, for the isotope's tabulated quadrupole moment Q (Stone, IAEA, INDC(NDS)-0833, 2021).", "The gradients are those of the magnetic state, whose order, uneven filling of the orbitals or slight distortion can give a site a gradient or an asymmetry that the structure's symmetry forbids. Where it makes a site's atoms differ, the largest is given. An NQR line leaves out the hyperfine field of that order, which would split it.", "The remaining notes are on the crystal's structure and ground state.", "r²SCAN can give a metal moments that are too large, or that the real one lacks, and can choose the wrong order."], "caution": "Some of these results are doubtful; see the notes after them.", "values": {"sites": {"Sc": {"Vzz_1e21_V_per_m2": 0.15, "asymmetry": 0.0, "Vzz_axis": "along c (towards a neighbouring Sc)", "isotope": "45Sc", "quadrupole_coupling_size_MHz": 0.79, "highest_NQR_line_MHz": 0.169}, "Co": {"Vzz_1e21_V_per_m2": 1.01, "asymmetry": 0.0, "isotope": "59Co", "quadrupole_coupling_size_MHz": 10.2, "highest_NQR_line_MHz": 2.19}, "Ag": {"Vzz_1e21_V_per_m2": -5.64, "asymmetry": 0.0}}}, "structure": {"cell": {"a": 3.202, "c": 6.936}, "sites": [["Sc", "2g", 0, 0, 0.2201], ["Co", "1c", 0.5, 0.5, 0], ["Ag", "1d", 0.5, 0.5, 0.5]], "relaxed_in": "r²SCAN", "starting_structure": "a calculated one from the Alexandria database"}, "ground_state": {"method": "r²SCAN", "program": "dft", "energy_above_hull_meV_per_atom": 0, "magnetic_order": "antiferromagnetic"}, "notes_on_the_results": {"notes": ["At Sc, a coarser mesh of k-points changes the gradient by 17%.", "At Co and Ag, a coarser mesh of k-points may change the gradient by up to a quarter, or by 0.04 × 10²¹ V/m² where it is small."]}, "run_times": {"this_property": ["r²SCAN single point with electric field gradients, 2 runs (8 atoms, spin-polarised): 29 s (1,350 k-points) and 45 s (2,592 k-points) on 16 vCPUs (AMD EPYC)."]}}